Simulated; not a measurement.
{"formula": "LaAg(SO4)2", "space_group": "P-1", "property": "relaxed structure and formation energy", "method": {"name": "r²SCAN", "program": "dft", "known_error": "On oxides and halides in our tests, it missed measured formation enthalpies by 0.07 eV per atom and volumes by 1% on average. Its competing phases and elements may have used any of our builds. Put on one zero, their energies agreed within 0.13 meV per atom in nine of ten, but about one magnetic run in fifty ended in another state."}, "notes": ["A learned potential took the relaxation's first steps, and DFT finished it. No distortion of lower symmetry was looked for, except any that an order of spins or orbitals brings, so the crystal may be unstable against one.", "The hull is built from a list of measured and predicted phases of these elements, in the same method. Most of those were relaxed by a learned potential and then loosely by DFT, which in a few left the potential's cell as it was.", "In our tests the cohesive energies of 22 transition metals missed by 0.4 eV per atom on average, and a compound carries its elements' errors in proportion.", "A label such as S1 counts that element's sites, in the structure's order.", "Our list of phases has no other structure of this formula, so none was compared.", "r²SCAN puts Cu's and Ag's filled d levels too high, so such a compound's gap is typically 0.8 to 1.5 eV too narrow, and can close."], "structure": {"cell": {"a": 6.503, "b": 6.774, "c": 7.147, "alpha": 87.03, "beta": 88.68, "gamma": 78.06}, "sites": [["Ag", "2i", 0.0825, 0.2183, 0.1524], ["La", "2i", 0.3773, 0.2709, 0.6773], ["S", "2i", 0.1229, 0.7016, 0.3374], ["S", "2i", 0.4011, 0.798, 0.8208], ["O", "2i", 0.013, 0.6207, 0.1882], ["O", "2i", 0.0375, 0.2319, 0.5164], ["O", "2i", 0.226, 0.866, 0.2658], ["O", "2i", 0.2378, 0.9771, 0.8641], ["O", "2i", 0.3002, 0.5427, 0.4126], ["O", "2i", 0.3032, 0.6243, 0.7946], ["O", "2i", 0.4395, 0.253, 0.0311], ["O", "2i", 0.4953, 0.1404, 0.3561]], "relaxed_in": "r²SCAN", "before_relaxation": {"source": "a guess, made by putting other elements into another crystal's structure, and relaxing or resizing it with learned potentials", "space_group": "P-1", "cell": {"a": 6.49, "b": 6.793, "c": 7.146, "alpha": 86.72, "beta": 88.71, "gamma": 78.21}, "sites": [["Ag", "2i", 0.0789, 0.2163, 0.1437], ["La", "2i", 0.3774, 0.2711, 0.6774], ["S", "2i", 0.1218, 0.7014, 0.3382], ["S", "2i", 0.4042, 0.7971, 0.8204], ["O", "2i", 0.0098, 0.6199, 0.1904], ["O", "2i", 0.0378, 0.2326, 0.5155], ["O", "2i", 0.2247, 0.8649, 0.2635], ["O", "2i", 0.24, 0.9754, 0.8613], ["O", "2i", 0.3003, 0.5434, 0.4131], ["O", "2i", 0.3067, 0.623, 0.7966], ["O", "2i", 0.4369, 0.2523, 0.03], ["O", "2i", 0.4913, 0.1413, 0.3559]]}}, "values": {"formation_energy_eV_per_atom": -1.958, "energy_above_hull_meV_per_atom": 0, "cohesive_energy_eV_per_atom": 4.91, "band_gap_eV": 4.12, "gap_is_direct": true, "least_direct_gap_eV": 4.12, "density_g_per_cm3": 4.74, "volume_Å3_per_atom": 12.82, "magnetic_order": "none", "dimensions_of_bonding": 3, "is_polar": false, "nearest_neighbours_Å": {"S–O": 1.47, "Ag–O": 2.48, "La–O": 2.53}, "neighbours": {"Ag": "8 O at 2.48 to 2.74 Å [1 more O at 3.02 Å]", "La": "10 O at 2.53 to 2.76 Å", "S1 and S2": "4 O at 1.47 to 1.50 Å", "O1 and O4": "1 S at 1.48 to 1.49 Å, 2 Ag at 2.65 to 2.74 Å and 1 La at 2.64 to 2.66 Å", "O2, O3, O6 and O7": "1 S at 1.47 to 1.48 Å, 1 La at 2.53 to 2.59 Å and 1 Ag at 2.48 to 2.62 Å", "O5 and O8": "1 S at 1.49 to 1.50 Å and 2 La at 2.55 to 2.76 Å"}, "shortest_distances_of_other_pairs_Å": {"Ag–La": 3.9}, "lowest_mixture_of_other_formulas": [{"formula": "La2(SO4)3", "space_group": "C2/c", "share_of_atoms": 0.708, "formation_energy_eV_per_atom": -2.341, "structure_is_by_analogy": true}, {"formula": "Ag2SO4", "space_group": "Fddd", "share_of_atoms": 0.292, "formation_energy_eV_per_atom": -0.986, "structure_is_from": "the Materials Project"}], "energy_above_that_mixture_meV_per_atom": -13}, "notes_on_the_results": {"notes": ["Through its 8 O, Ag shares a face with 1 La, edges with 2 Ag, 1 La and 1 S, and corners with 3 La and 6 S. Through its 10 O, La shares a face with 1 Ag, edges with 1 Ag, 2 La and 3 S, and corners with 3 Ag and 4 S. Through its 4 O, S1 shares edges with 2 La, and corners with 4 Ag and 1 La. Through its 4 O, S2 shares edges with 1 Ag and 1 La, and corners with 2 Ag and 3 La.", "The formation energy is relative to fcc Ag, double hcp La, orthorhombic S₈ and O₂ molecules.", "The relaxed crystal is itself among the listed phases, one built by analogy with a form of NaLaS₂O₈.", "No moments survive from a start with parallel spins.", "The band gap is direct, at the zone-boundary point k = (0.5, 0, 0.5). The conduction bands are as low at a point near k = (0.28, −0.22, 0.04), to within 0.01 eV. Here k is in the reciprocal axes of the conventional cell."]}, "run_times": {"relaxation_and_ground_state": ["The learned potential PET-MAD, first guess at the structure, which DFT may not use (24 atoms): 17 s on 4 vCPUs (AMD EPYC).", "r²SCAN single point, 2 runs (24 atoms): 10 s (36 k-points, spin-polarised) and 18 s (144 k-points) on 16 vCPUs (AMD EPYC).", "r²SCAN relaxation (24 atoms, 36 k-points, 6 steps): 14 s on 16 vCPUs (AMD EPYC).", "r²SCAN single point with band energies, 2 runs (24 atoms, 36 k-points): 13 s (bands at 53 k-points) and 26 s (bands at 141 k-points) on 16 vCPUs (AMD EPYC).", "Together these used 23 vCPU-minutes."]}}